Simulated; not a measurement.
{"formula": "Ca2TeO5", "space_group": "C2/c", "property": "orbital make-up of the electronic states", "method": {"name": "r²SCAN, with Löwdin's projections of the states", "program": "our DFT code", "known_error": "In our tests on 61 crystals, our DFT code and VASP agreed within 0.05 eV on a centre and 1 point on a share nine times in ten, but another choice of orbitals often changes a share by 10 to 60% of itself, and typically moves a centre by 0.1 eV, or by 0.3 for an early metal's d and 0.7 for a metal's p."}, "notes": ["Our DFT code projects the states on free atoms' orbitals, made orthogonal by Löwdin's method, and our own script averages over energy, so counts and shares are approximate.", "A shell's centre is the mean energy of the middle 80% of its filled states, over all its element's atoms, and its marks are the means around their 10% and 90% points. Its count includes its share of the bonds, so a formally empty shell has one too.", "What a shell has below the lowest energy that is counted, as in the 2s bands of N, O and F, is left out, so its count can be short.", "Energies are from the valence-band top, and states are counted down to −12 eV, or −17 for Te 5s. A shell may have gaps between its marks, so its centre is a mean and needn't be a level. Weight in a distant band can pull a mark far out, and the centre too.", "The shares of the highest filled and the lowest empty state are means over any states that are degenerate with them. Those within 0.3 eV can differ, since a flatter band nearby can outweigh that state.", "The rest of the states lies in shells that aren't named, such as most elements' outer s, or in no orbital, as between the atoms. At the lowest empty state it is so large that the named shells are a poor description. Most metals' empty p shells aren't projected on, so their neighbours' counts and shares take in part of that weight.", "The empty d shell of Ca is projected on for the shares, and not for the counts.", "The d shell of Ca is wide enough to take in part of the neighbours' states, so its weight in the filled states can be too high.", "These states are calculated without spin–orbit coupling, which would split Te 5p.", "The remaining notes are on the crystal's structure and ground state.", "The gap in r²SCAN is typically 20 to 30% too narrow, by our tests."], "structure": {"cell": {"a": 12.021, "b": 5.632, "c": 7.229, "beta": 123.25}, "sites": [["Ca", "8f", 0.1566, 0.48, 0.4923], ["Te", "4a", 0, 0, 0], ["O", "4e", 0, 0.84, 0.25], ["O", "8f", 0.0559, 0.3009, 0.1358], ["O", "8f", 0.1813, 0.0907, 0.6264]], "relaxed_in": "r²SCAN", "starting_structure": "a calculated one from the Open Quantum Materials Database"}, "values": {"filled_shells": {"Te 5s": {"electrons_per_atom": 0.7, "centre_eV": -9.03, "lower_mark_eV": -9.6, "upper_mark_eV": -7.4}, "Te 5p": {"electrons_per_atom": 1.2, "centre_eV": -4.96, "lower_mark_eV": -6.6, "upper_mark_eV": -3.6}, "O 2p": {"electrons_per_atom": 5.2, "centre_eV": -1.99, "lower_mark_eV": -5.1, "upper_mark_eV": -0.4}}, "shares_within_0.3_eV_of_the_valence_band_top_percent": {"O 2p": 95, "Ca 3d": 3, "the rest": 2}, "shares_within_0.3_eV_of_the_conduction_band_bottom_percent": {"O 2p": 35, "Te 5s": 25, "Ca 3d": 5, "the rest": 35}, "shares_of_the_highest_filled_state_percent": {"O 2p": 95, "Ca 3d": 4, "the rest": 1}, "shares_of_the_lowest_empty_state_percent": {"O 2p": 31, "Te 5s": 24, "Ca 3d": 4, "the rest": 40}}, "ground_state": {"method": "r²SCAN", "program": "our DFT code", "energy_above_hull_meV_per_atom": 40, "magnetic_order": "none"}, "notes_on_the_results": {"notes": ["The remaining notes are on the crystal's structure and ground state.", "Another structure of this formula, one built by analogy with a form of Ca₂UO₅, in space group P2_1/c, lies 38 meV per atom below the crystal."]}, "run_times": {"this_property": ["Our DFT code, r²SCAN single point with density of states, 2 runs (16 atoms, 6×6×6 k-mesh, 13×13×13 k-mesh for the density of states): 46 to 53 s each on 16 vCPUs (AMD EPYC).", "Of these, the runs added for the analysis of the shells (methods run: r²SCAN) used 14 vCPU-minutes.", "Of these, the runs added for the analysis of the band edges (methods run: r²SCAN) used 12 vCPU-minutes.", "A calculation may also rest on runs that weren't added for it."]}}